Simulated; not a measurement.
{"formula": "Pb2UTeO8", "space_group": "P2_1/c", "property": "Bader charges", "method": {"name": "r²SCAN, with Bader's analysis of the density", "program": "our DFT code", "known_error": "In our tests on over 100 crystals, our DFT code's and VASP's mean charges of an element differed by 0.01 e in the median, and by about 0.3 e at most, in perchlorates, where our DFT code's match a calculation with all the electrons."}, "notes": ["Sites are numbered by element in the order of the structure's list, and are given only where an element's atoms differ by 0.05 e or more.", "A Bader charge is not an oxidation state: in a salt it's usually smaller, and in an alloy it also counts how the atoms share the space.", "Our own script averages the atoms' charges, and gives any maximum of the density on a bond between two like atoms of a non-metal or metalloid to those atoms.", "The values leave out spin–orbit coupling.", "The remaining notes are on the crystal's structure and ground state.", "Where empty 5f levels set the gap, that in r²SCAN can be far narrower than a hybrid functional's, and we haven't tested it against measurement.", "With spin–orbit coupling a gap in r²SCAN is usually too narrow, so it needn't be nearer the real one than the gap without."], "structure": {"cell": {"a": 5.769, "b": 7.809, "c": 7.965, "beta": 90.81}, "sites": [["Pb", "4e", 0.4951, 0.1657, 0.6856], ["U", "2a", 0, 0, 0], ["Te", "2c", 0, 0, 0.5], ["O", "4e", 0.1097, 0.0274, 0.7317], ["O", "4e", 0.1296, 0.7304, 0.9961], ["O", "4e", 0.2949, 0.0662, 0.0659], ["O", "4e", 0.297, 0.0826, 0.4344]], "relaxed_in": "r²SCAN", "starting_structure": "a measured one from the Crystallography Open Database"}, "values": {"mean_charges_e": {"Pb": 1.47, "U": 3.05, "Te": 3.41, "O": -1.18}, "charges_of_unlike_sites_e": {"O1": -1.23, "O2": -1.23, "O3": -1.02, "O4": -1.23}, "mean_basin_volumes_Å3": {"Pb": 22.0, "U": 14.7, "Te": 8.6, "O": 14.0}}, "ground_state": {"method": "r²SCAN", "program": "our DFT code", "energy_above_hull_meV_per_atom": 0, "magnetic_order": "none"}, "run_times": {"this_property": ["Our DFT code, r²SCAN single point with Bader charges (24 atoms, 112 k-points): 21 s on 16 vCPUs (AMD EPYC)."]}}